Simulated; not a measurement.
{"formula": "NaCuPtO4", "space_group": "Imma", "property": "band gap", "method": {"name": "HSE06, without phonons or spin–orbit coupling, but for the values that name the coupling", "program": "dft", "known_error": "In our tests on nine magnetic oxides of copper, HSE06's gap was always wider than the measured one, by 1.4 eV on average."}, "notes": ["Whether the gap is direct is judged in the zone of the magnetic cell, which is twice as large as the crystal's primitive cell and folds its bands.", "That is with the moments along c, and is only an estimate, since a magnet's band edges may be other states in the two methods.", "The remaining notes are on the crystal's structure and ground state.", "r²SCAN can choose the wrong magnetic order, or give one to a crystal that really has none."], "caution": "The crystal's structure or ground state is in some doubt; see the notes after the results.", "values": {"band_gap_eV": 2.02, "gap_type": "indirect", "least_direct_gap_eV": 2.07, "band_gap_with_spin_orbit_eV": 2.01}, "structure": {"cell": {"a": 6.02, "b": 6.259, "c": 8.727}, "sites": [["Na", "4e", 0, 0.25, 0.634], ["Cu", "4c", 0.25, 0.25, 0.25], ["Pt", "4a", 0, 0, 0], ["O", "8h", 0, 0.0402, 0.2297], ["O", "8i", 0.2121, 0.25, 1.0196]], "relaxed_in": "r²SCAN", "starting_structure": "a calculated one from the Alexandria database"}, "ground_state": {"method": "r²SCAN", "program": "dft", "energy_above_hull_meV_per_atom": 0, "band_gap_eV": 0.52, "band_gap_with_spin_orbit_eV": 0.5, "magnetic_order": "antiferromagnetic"}, "notes_on_the_results": {"notes": ["The gap with spin–orbit coupling is HSE06's, less the 0.01 eV that the coupling takes from the gap in r²SCAN on this structure.", "The remaining notes are on the crystal's structure and ground state.", "Against the structure on which the magnetic orders were first compared, the lowest one's relaxation strains the crystal by up to 3.1% and shifts atoms by up to 0.19 Å."]}, "run_times": {"this_property": ["HSE06 single point with band energies (28 atoms, 24 k-points, bands at 4 k-points, spin-polarised): 68 s on 16 vCPUs (AMD EPYC)."]}}